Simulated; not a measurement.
{"formula": "Y6SbTe2Se3", "space_group": "C2/m", "property": "optical response and colour of a metal", "method": {"name": "r²SCAN+rVV10", "program": "dft", "known_error": "In our tests on 21 metals, its reflectance near 633 nm missed the measured one by 4 percentage points in the median, but by 19 to 28 in copper, TiN and AuAl₂, and in an earlier test by 38 in VN."}, "notes": ["The spectrum is that of independent particles, without local fields or spin–orbit coupling. The free electrons' damping isn't calculated, but taken as 0.1 eV. The transitions between bands are smeared by 0.1 eV, and their lifetimes, which would smooth peaks and dips, are left out.", "A reflectance is a flat surface's at normal incidence, and the colour is that of its mirror reflection in daylight. They and ε are means over polarisations. The film is free-standing and has that mean ε, and the sunlight is AM1.5G. The sphere is far smaller than the wavelength, and a value for a range is a mean over photon energy. The dip is the lowest clear local minimum from 390 to 750 nm, and its place is only rough.", "The lowest plasmon is taken as the first energy at which ε₁ rises through zero with an ε₂ under 2, or under 5 if that zero is sharp. The strongest peak of energy loss can lie far higher. Over 8 eV ε₁ often grazes zero, so the plasmon can be many eV wide, and another zero could have counted. Its energy hasn't been tested against measurement."], "structure": {"cell": {"a": 7.273, "b": 12.573, "c": 7.322, "beta": 109.3}, "sites": [["Y", "4i", 0.23, 0, 0.7206], ["Y", "8j", 0.2464, 0.3372, 0.7234], ["Sb", "2a", 0, 0, 0], ["Te", "4g", 0, 0.3343, 0], ["Se", "2d", 0, 0.5, 0.5], ["Se", "4h", 0, 0.1707, 0.5]], "relaxed_in": "r²SCAN+rVV10", "starting_structure": "a calculated one from the Alexandria database"}, "values": {"unscreened_plasma_energy_of_free_electrons_eV": 3.36, "least_unscreened_plasma_energy_over_polarisations_eV": 2.6, "polarisation_of_plasmon_and_onset": "in the direction in which the crystal conducts best", "lowest_plasmon_eV": 15.87, "interband_onset_eV": null, "reflectance_percent": {"450 nm": 23, "550 nm": 25, "633 nm": 36, "650 nm": 39}, "permittivity_at_633_nm": {"ε1": -1.2, "ε2": 5.1}, "dip_in_reflectance": {"wavelength_nm": 490, "reflectance_percent": 22}, "interband_ε2": {"0.5 eV": 45, "0.75 eV": 25, "1 eV": 12, "1.25 eV": 22, "1.5 eV": 9.4, "2 eV": 4.8, "3 eV": 4.7, "5 eV": 7.6}, "plasmonic_quality_−ε1/ε2_at_633_nm": 0.23, "colour_CIELAB": {"L*": 58, "a*": 10, "b*": 6, "C*": 12}, "sunlight_absorbed_by_an_opaque_piece_percent": 50, "daylight_through_a_10_nm_film_percent": 63, "width_of_hyperbolic_range_eV": 0.33, "absorption_of_a_small_sphere_in_water_um2_per_um3": {"400 to 700 nm": 24, "700 to 1350 nm": 13}, "mean_interband_ε2_from_800_to_2500_nm": 21}, "ground_state": {"method": "r²SCAN+rVV10", "program": "dft", "energy_above_hull_meV_per_atom": 27, "magnetic_order": "none"}, "notes_on_the_results": {"notes": ["The free electrons' plasma energy is 3.36 eV (3.7 along b, 3.7 at 7° from a and 2.6 nearly perpendicular to the ab plane). The plasmon is given for light polarised in the direction in which the crystal conducts best. That polarisation's ε₁ first rises through zero at 2.02 eV, but with an ε₂ of 3.6 that is too damped to count as a plasmon. With such a loss a zero counts only if its width is under a fifth of its energy, and this one's width is 0.84 eV. The lowest zero that is sharp, or has little loss, is the plasmon at 15.87 eV.", "Up to 8 eV, the mean ε₂ of the transitions between bands has local peaks of 23 at 1.2 eV and 8.1 at 6.0 eV. For light polarised in the direction in which the crystal conducts best, the ε₂ of the transitions between bands is already over 1 at 0.3 eV, the lowest energy that is looked at, so no onset is given. A clear window, in which it stays under 1 just above the plasmon, is looked for only where the plasmon lies under 5 eV.", "At 633 nm, by axis, ε is −2.4 + 8.0i nearly perpendicular to the ab plane, −0.59 + 3.5i along b and −0.57 + 3.7i at 4° from a. Depending on the polarisation, the reflectance runs from 30 to 46%, a contrast of 16 points.", "Between 0.5 and 5 eV, a small sphere of it in water absorbs with its most prominent peak at 1.77 eV, where its cross-section for each volume is 41 μm² per μm³ and ε is −3.0 + 3.5i for the polarisation that absorbs most. The sphere's plasmon needs ε₁ near −3.5 and a small ε₂.", "From 0.76 eV to 1.09 eV the crystal is hyperbolic: ε₁ is negative for one polarisation and positive for another, and in both larger in size than ε₂. The loss matters least at 0.96 eV, where ε is −27 + 13i along b and 25 + 11i perpendicular to the ab plane. Its lower end is set by the positive ε₁, and just beyond it ε is 7.6 + 7.7i perpendicular to the ab plane. Its upper end is set by the positive ε₁, and just beyond it ε is 32 + 34i perpendicular to the ab plane."]}, "run_times": {"this_property": ["r²SCAN+rVV10 single point with independent-particle optics (12 atoms, 192 k-points, 199 bands, k·p interpolation between the k-points): 66 s on 16 vCPUs (AMD EPYC)."]}}